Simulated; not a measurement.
{"formula": "WFe22B6", "space_group": "F-43m", "property": "relaxed structure and formation energy", "method": {"name": "r²SCAN", "program": "dft", "known_error": "On magnetic metals in our tests, it missed measured formation enthalpies by 0.08 eV per atom and volumes by 2% on average. Its competing phases and elements may have used any of our builds. Put on one zero, their energies agreed within 0.13 meV per atom in nine of ten, but about one magnetic run in fifty ended in another state."}, "notes": ["A learned potential took the relaxation's first steps, and DFT finished it. No distortion of lower symmetry was looked for, except any that an order of spins or orbitals brings, so the crystal may be unstable against one.", "The values with spin–orbit coupling rest on a further run, with no atom moved and the spins started along c. All the others leave it out.", "The hull is built from a list of measured and predicted phases of these elements, in the same method. Most of those were relaxed by a learned potential and then loosely by DFT, which in a few left the potential's cell as it was.", "In our tests the cohesive energies of 22 transition metals missed by 0.4 eV per atom on average, and a compound carries its elements' errors in proportion.", "The states at the Fermi level are averaged over about 0.1 eV.", "A label such as Fe1 counts that element's sites, in the structure's order.", "The formation energy is relative to bcc W, ferromagnetic bcc Fe and α-rhombohedral B.", "Our list of phases has no other structure of this formula, so none was compared.", "The relaxed crystal is itself among the listed phases, one from the Materials Project.", "r²SCAN puts the magnetic metals Cr, Fe and Co too low in energy beside many of their compounds, so one that has been made can seem unstable, most of all where that element is among its competing phases. In our tests, the formation energies of CoSb, Co₂P, Zr₂Co, HfCo₂, FeGe, FeSi and Cr₃Si lay about 0.1 to 0.2 eV per atom above measured ones, but those of Pt's alloys with Cr or Fe (CrPt₃, FePt, FePt₃ and Fe₃Pt) lay about as far below.", "r²SCAN can give a metal moments that are too large, or that the real one lacks, and can choose the wrong order."], "structure": {"cell": {"a": 10.663}, "sites": [["W", "4a", 0, 0, 0], ["Fe", "4b", 0.5, 0.5, 0.5], ["Fe", "4c", 0.25, 0.25, 0.25], ["Fe", "16e", 0.6343, 0.6343, 0.6343], ["Fe", "16e", 0.8686, 0.8686, 0.8686], ["Fe", "48h", 0.078, 0.078, 0.2506], ["B", "24g", 0.5254, 0.25, 0.25]], "relaxed_in": "r²SCAN", "before_relaxation": {"source": "a calculated one from the Materials Project", "space_group": "F-43m", "cell": {"a": 10.611}, "sites": [["W", "4a", 0, 0, 0], ["Fe", "4b", 0.5, 0.5, 0.5], ["Fe", "4c", 0.25, 0.25, 0.25], ["Fe", "16e", 0.6303, 0.6303, 0.6303], ["Fe", "16e", 0.8668, 0.8668, 0.8668], ["Fe", "48h", 0.079, 0.079, 0.2496], ["B", "24g", 0.5258, 0.25, 0.25]]}}, "values": {"formation_energy_eV_per_atom": -0.115, "energy_above_hull_meV_per_atom": 43, "cohesive_energy_eV_per_atom": 5.21, "band_gap_eV": 0.0, "states_at_fermi_level_per_eV_per_atom": 0.59, "unenhanced_sommerfeld_coefficient_mJ_per_K2_per_mol_of_atoms": 1.39, "density_g_per_cm3": 8.09, "volume_Å3_per_atom": 10.45, "magnetic_order": "ferrimagnetic", "kind_of_order_is_decided_in_this_method": true, "net_moment_μB_per_formula_unit": 52.06, "formation_energy_with_spin_orbit_eV_per_atom": -0.114, "band_gap_with_spin_orbit_eV": 0.0, "states_at_fermi_level_with_spin_orbit_per_eV_per_atom": 0.56, "dimensions_of_bonding": 3, "is_polar": false, "nearest_neighbours_Å": {"Fe–B": 2.1, "Fe–Fe": 2.35, "W–Fe": 2.43}, "neighbours": {"W": "16 Fe (4 at 2.43 and 12 at 2.92 Å)", "Fe1": "16 Fe (4 at 2.48 and 12 at 2.91 Å)", "Fe2": "12 Fe at 2.59 Å", "Fe3": "3 B at 2.10 Å and 10 Fe (1 at 2.48, 3 at 2.50 and 6 at 2.64 Å)", "Fe4": "3 B at 2.12 Å, 1 W at 2.43 Å and 9 Fe (3 at 2.50 and 6 at 2.63 Å)", "Fe5": "2 B at 2.14 Å, 11 Fe at 2.35 to 2.91 Å and 1 W at 2.92 Å", "B": "8 Fe (2 at 2.10, 2 at 2.12 and 4 at 2.14 Å) [BFe₈ square antiprism]"}, "lowest_mixture_of_other_formulas": [{"formula": "Fe2B", "space_group": "I4/mcm", "share_of_atoms": 0.517, "formation_energy_eV_per_atom": -0.243, "structure_is_from": "the Materials Project"}, {"formula": "Fe", "share_of_atoms": 0.397}, {"formula": "W2FeB2", "space_group": "P4/mbm", "share_of_atoms": 0.086, "formation_energy_eV_per_atom": -0.378, "structure_is_from": "the Materials Project"}], "energy_above_that_mixture_meV_per_atom": 43}, "run_times": {"relaxation_and_ground_state": ["The learned potential PET-OMat, first guess at the structure, which DFT may not use (29 atoms): 10 s on 4 vCPUs (AMD EPYC).", "r²SCAN single point (29 atoms, 3×3×3 k-mesh, spin-polarised): 43 s on 4 vCPUs (AMD EPYC 9R45).", "r²SCAN single point, 5 runs (29 atoms, 5×5×5 k-mesh, spin-polarised, light settings): 30 to 39 s each on 16 vCPUs, summing to 2.9 min.", "r²SCAN relaxation (29 atoms, 5×5×5 k-mesh, spin-polarised, 8 steps): 2.2 min on 4 vCPUs (Intel Xeon).", "r²SCAN relaxation, 2 runs (29 atoms, 5×5×5 k-mesh, spin-polarised): 35 s (5 steps) and 3.4 min (7 steps) on 16 vCPUs (Intel Xeon).", "r²SCAN single point, 2 runs (29 atoms, 5×5×5 k-mesh, light settings): 18 s and 35 s (spin-polarised) on 4 vCPUs (Intel Xeon).", "r²SCAN single point, 22 runs (spin-polarised): from 9 s to 93 s (both of those: 29 atoms, 5×5×5 k-mesh, light settings) on 16 vCPUs, summing to 14 min.", "r²SCAN single point with band energies (29 atoms, 7×7×7 k-mesh, bands at 47 k-points, spin-polarised): 3.9 min on 4 vCPUs (Intel Xeon 6975P-C).", "r²SCAN single point with density of states (29 atoms, 4×4×4 k-mesh, 8×8×8 k-mesh for the density of states, spin-polarised): 92 s on 4 vCPUs (Intel Xeon 6975P-C).", "r²SCAN+SOC single point with density of states (29 atoms, 4×4×4 k-mesh, 8×8×8 k-mesh for the density of states): 7 s on one H100 GPU.", "Together these used 6.2 vCPU-hours and 7 s of an H100."]}}